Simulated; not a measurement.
{"formula": "K2BaCdBiSb", "space_group": "Pmc2_1", "property": "refractive index and optical absorption", "method": {"name": "r²SCAN+rVV10 by independent particles, moved to HSE06's gap, without excitons, local fields, phonons or spin–orbit coupling", "program": "dft", "known_error": "In our test on PbTe, whose gap spin–orbit coupling nearly closes, this method falsely made it a solar cell of 28% efficiency."}, "notes": ["If p, d or f levels of Bi and Sb form a band edge, spin–orbit coupling mixes them, which can shrink the spread between polarisations.", "The remaining notes are on the crystal's structure and ground state.", "Without spin–orbit coupling, the gap in r²SCAN+rVV10 of a compound of Pb, Bi or Po can be far wider than the real one, as it is in PbTe and Bi₂Te₃.", "With spin–orbit coupling a gap in r²SCAN+rVV10 is usually too narrow, so it needn't be nearer the real one than the gap without."], "caution": "Some of these results are doubtful; see the notes after them.", "structure": {"cell": {"a": 5.097, "b": 9.946, "c": 8.521}, "sites": [["K", "2a", 0, 0.1651, 0], ["K", "2b", 0.5, 0.0762, 0.3187], ["Ba", "2a", 0, 0.4508, 0.3429], ["Cd", "2b", 0.5, 0.3259, 0.691], ["Bi", "2a", 0, 0.1767, 0.6014], ["Sb", "2b", 0.5, 0.3884, 0.0544]], "relaxed_in": "r²SCAN+rVV10", "starting_structure": "a calculated one from the Open Quantum Materials Database"}, "values": {"refractive_index_at_long_wavelengths": 3.34, "electronic_permittivity": 11.2, "refractive_index_at_589_nm": 3.9, "refractive_index_at_589_nm_by_polarisation": {"along a": 4.2, "along b": 3.81, "along c": 3.69}, "birefringence_at_long_wavelengths": 0.318, "birefringence_at_589_nm": 0.509, "abbe_number": null, "onset_of_direct_absorption_at_1_per_μm_eV": 0.53, "onset_above_band_gap_eV": 0.1, "onset_of_direct_absorption_at_10_per_μm_eV": 1.62, "direct_absorption_at_589_nm_per_μm": 31, "efficiency_of_an_ideal_solar_cell_0.5_μm_thick_by_direct_absorption_percent": 10.8}, "ground_state": {"method": "r²SCAN+rVV10", "program": "dft", "energy_above_hull_meV_per_atom": 0, "magnetic_order": "none"}, "notes_on_the_results": {"notes": ["Spin–orbit coupling takes much of HSE06's gap, so this spectrum, which lacks it, may be far from the real one.", "Every transition is moved up by 0.13 eV, which makes the least direct gap 0.43 eV, as in HSE06. That is also its band gap.", "The transition across r²SCAN+rVV10's least direct gap, at Γ, is allowed: its Kane energy 2|p|²/m is 2.97 eV, as a mean over polarisations (4.6 along a, 0.00 along b and 4.3 along c). That is summed over the 2 transitions within about 0.03 eV of the lowest.", "Some polarisation reaches 1 per μm at 0.48 eV, and at 0.71 eV all of them do, a spread of 0.23 eV. By axis, it is first reached at 0.49 eV along a, 0.71 eV along b and 0.48 eV along c.", "Up to 7 eV, the mean ε₂, smoothed by 0.1 eV, has a peak of 14 at 3.3 eV.", "Light of 589 nm lies above the direct gap, so the index there is the real part of a complex one, which we haven't tested and which can change fast with the wavelength. The mean index doesn't rise from 656 nm to 486, where it is 3.80 and 3.49, so it has no Abbe number.", "Sunlight (AM1.5G) offers 66.8 mA/cm² above the band gap of 0.43 eV, of which a film 500 nm thick on a mirror, with no reflection at its front, absorbs 63.4. With only the radiative loss of a perfect absorber with that gap, a film's efficiency would be 10.8%.", "Spin–orbit coupling, which is left out, narrows the least direct gap by 0.38 eV, and may move the onsets by as much. A solar cell's efficiency could be far from this one.", "Spin–orbit coupling may invert these bands, which would make this spectrum's edge false.", "The onsets share the error of HSE06's gap. In our tests on 27 semiconductors to which it gave under 1 eV, HSE06 missed the measured gap by 0.2 eV on average."]}, "run_times": {"this_property": ["HSE06 single point (12 atoms, 32 k-points): 12 s on 32 vCPUs (AMD EPYC).", "r²SCAN+rVV10 single point with independent-particle optics (12 atoms, 72 k-points, 162 bands, k·p interpolation between the k-points): 2.2 min on 4 vCPUs (Intel Xeon).", "r²SCAN+rVV10 single point with independent-particle optics (12 atoms, 72 k-points, 1 k-point for the optics, 27 empty bands): 83 s on 4 vCPUs (Intel Xeon).", "Together these used 21 vCPU-minutes."]}}